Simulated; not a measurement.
{"step": "BH3* → BH2* + H*", "covered_by": "F*, 14 in the cell, or 13.6 a nm²", "face": "Ir(111)", "about": "Part of a network of reactions for the thermal atomic layer deposition of Ir on itself. The slab was cut from the crystal at rev-vdW-DF2's lattice (a = 3.859 Å), and is 11.1 Å thick, with its lowest 67% of atoms held. In rev-vdW-DF2's tests of this slab with Cl, CO and an adatom, a finer k-mesh than the energies' moved an energy of adsorption by up to 0.02 eV (1.0%), a wider cell (where the site was the same) by 0.05 eV (2.3%), and more held layers by 0.06 eV (2.9%), where the percentages are of those energies' mean size.", "method": "Plane-wave PAW DFT in our DFT code. rev-vdW-DF2 made the structures and vibrations, from starts that learned potentials proposed, and r²SCAN+rVV10, optB88-vdW and RPBE are single points on those structures. optB88-vdW is close kin to rev-vdW-DF2, so their agreement shows little. RPBE has no dispersion, so it binds large fragments too weakly, to the slab and to each other. A star marks what is adsorbed. Energies are electronic, with no zero-point energy unless they say so. PET-MAD ran with D3 dispersion. The slab is Ir96, with its lowest 64 atoms held, in a cell of 1.03 nm² by 27.5 Å, with a dipole correction. Its k-mesh is 2×2 shifted for structures and 3×3 shifted for energies, which are extrapolated from a Gaussian smearing of 0.2 eV. Each energy had a search for lower electronic states. rev-vdW-DF2's also tested for a magnet, and the other methods have spin only where it found one. In a bond or a structure the slab's atoms are marked (s) and the layer's (l), and z is from the slab's highest atom under the layer alone. Atoms count as bonded within 1.22 times the sum of their covalent radii plus 0.1 Å, and hollows of different stacking aren't told apart. Wavenumbers are with the slab held still, so by the reduced mass the stretch of a bond to one of its atoms is too low, by up to about half where that atom is much the lighter. The layer is held still too, so the stretch of a heavy atom's bond to one of its light atoms can be several times too low. The layer's copies are spectators, and whatever the equation names is added to them. Every structure has that same count, which stay whole on the slab but are arranged anew, and its energy is taken against the layer alone, as its own search arranged it, which needn't be the lowest way. What is added can squeeze the spectators into the rest of a small cell, which can cost more than on a wide face at this coverage. Only a metal atom that is added, bare or in a complex, may bond to spectators, and not if one of its ligands is their like. Any other bond to one counts as another species, and so as another step. Whether such a layer would form, or last at a process's temperature, isn't tested here. Each reactant and product is at its lowest found, in a cell of its own with the whole layer.", "the_layer_alone_in_rev-vdW-DF2": {"copies_by_their_bonds": {"F to 1 Ir": 14}}, "search": "The learned potential PET-MAD began 36 scans and 80 guesses with the bonds half made, tried tops in 64 further arrangements of the spectators, and refined the lowest.", "known_errors": ["Against 15 barriers of small molecules on Ru, Rh, Ir and NiAl, derived from measurements (three are those of functionals that match molecular beams, one of them RPBE), the mean absolute error was 0.41 eV (46% of the mean size) in rev-vdW-DF2, 0.50 (55%) in r²SCAN+rVV10, 0.35 (39%) in optB88-vdW and 0.16 (18%) in RPBE. On average rev-vdW-DF2 put the 7 from the gas 0.56 eV (77%) too low, the 5 splittings on the surface 0.29 eV (31%) too low and the 3 recombinations 0.28 eV (22%) too high. In rev-vdW-DF2, 29 differences between them of over 0.2 eV (0.87 on average) were 58% off, and 86% had the right sign. So rev-vdW-DF2 missed our pass mark (0.2 eV and 25%, with differences under 50% off and 85% right in sign). RPBE met it. Trends between faces are barely tested. No measured case had a halogen, a precursor or a large ligand, or was on Mo or a silicide.", "That check is of clean faces. Among spectators only two values were checked, water's binding among O on Ru and CO's barrier to burning among O on Rh (with 0.44 of a layer, against the measured 0.5), and the mean absolute error was 0.18 eV (20% of the mean size) in rev-vdW-DF2, 0.33 (37%) in r²SCAN+rVV10, 0.18 (21%) in optB88-vdW and 0.27 (30%) in RPBE. These are too few for a pass.", "A lower arrangement may exist. A fragment that is no step's reactant has seldom had such a start.", "Of 161 random states and tops on covered faces, a search twice as long from another seed found one lower by over 0.1 eV for 29 (18%), by 1.12 eV at most, and only a higher one for 25. It found one for 1 of the 2 that had none.", "In 14 random cases with no spin in the narrower cells, VASP's r²SCAN+rVV10 gave the saddles' heights over their two ends within 0.008 eV of this program's on average (1.0% of their mean size), and 0.04 eV at worst."], "outcome": "Its barrier is unknown, which doesn't show that the step is slow. The search with the potential found no path from these reactants to these products. That may mean that the layer leaves it no room or reacts with it, or only that the search failed.", "reaction_energy_eV": {"covered": {"rev-vdW-DF2": -1.1, "r²SCAN+rVV10": -1.55, "optB88-vdW": -0.83, "RPBE": -0.26, "range": "1.29 eV, 138% of their mean size (0.72 eV without RPBE)", "signs": "agree"}, "clean": {"rev-vdW-DF2": 0.0, "r²SCAN+rVV10": -0.03, "optB88-vdW": 0.0, "RPBE": 0.03}}, "notes": ["BH3* is bound differently on the clean face (B to 3 Ir; H to 1 Ir (×3)), so the two faces' values are of unlike states."], "doubts": ["Some of these results are doubtful; see the notes after them."], "notes_on_the_results": {"doubts": ["In rev-vdW-DF2 1 of 3 starts of BH3* didn't stay as they were. The lowest of those bonded to a spectator, or changed or pushed off one, 3.56 eV below the given state, which may be short-lived."]}, "run_times": ["a search for a fragment's layers with the learned potential PET-MAD (118 atoms): 2,085 s on 16 vCPUs (AMD EPYC).", "anneals by molecular dynamics, and relaxations with a learned potential, and not DFT (110 atoms): 94 s on one shared H100.", "relaxations with a learned potential, and not DFT (110 atoms): 1 s on one shared H100.", "rev-vdW-DF2 relaxation of a slab in our DFT code, 4 runs (110 atoms): 66 to 93 s each on 16 vCPUs (AMD EPYC).", "rev-vdW-DF2 single point on a slab in our DFT code, with a search for lower electronic states (110 atoms): 434 s on 16 vCPUs (AMD EPYC).", "a search for a fragment's poses with the learned potential PET-MAD (100 atoms): 188 s on 16 vCPUs (AMD EPYC).", "a search for a step's saddles with the learned potential PET-MAD, 2 runs (100 to 114 atoms): 1,175 to 1,602 s each on 16 vCPUs (AMD EPYC).", "a search for a fragment's poses among spectators with the learned potential PET-MAD (114 atoms): 770 s on 16 vCPUs (Intel Xeon)."]}